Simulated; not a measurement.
{"formula": "Mg2Ag5In3", "space_group": "C2/m", "property": "orbital make-up of the electronic states", "method": {"name": "r²SCAN, with Löwdin's projections of the states", "program": "our DFT code", "known_error": "In our tests on 61 crystals, our DFT code and VASP agreed within 0.05 eV on a centre and 1 point on a share nine times in ten, but another choice of orbitals often changes a share by 10 to 60% of itself, and typically moves a centre by 0.1 eV, or by 0.3 for an early metal's d and 0.7 for a metal's p."}, "notes": ["Our DFT code projects the states on free atoms' orbitals, made orthogonal by Löwdin's method, and our own script averages over energy, so counts and shares are approximate.", "A shell's centre is the mean energy of the middle 80% of its filled states, over all its element's atoms, and its marks are the means around their 10% and 90% points. Its count includes its share of the bonds, so a formally empty shell has one too.", "Energies are from the Fermi level, and states are counted down to −12 eV, or −17 for In 5s and In 5p. A shell may have gaps between its marks, so its centre is a mean and needn't be a level. Weight in a distant band can pull a mark far out, and the centre too.", "Densities of states are of both spins, and are converged to about 5%, except beside narrow peaks and in dips. Those at the Fermi level are averaged over about 0.1 eV, so beside a steep edge they take in its tail.", "These states are calculated without spin–orbit coupling, which would split In 5p."], "caution": "Some of these results are doubtful; see the notes after them.", "structure": {"cell": {"a": 9.908, "b": 4.658, "c": 8.823, "beta": 94.05}, "sites": [["Mg", "4i", 0.4566, 0, 0.2165], ["Ag", "2a", 0, 0, 0], ["Ag", "4i", 0.1679, 0, 0.2627], ["Ag", "4i", 0.3372, 0, 0.5333], ["In", "2c", 0, 0, 0.5], ["In", "4i", 0.2486, 0, 0.8755]], "relaxed_in": "r²SCAN", "starting_structure": "a calculated one from the Alexandria database"}, "values": {"filled_shells": {"Ag 4d": {"electrons_per_atom": 9.8, "centre_eV": -5.34, "lower_mark_eV": -6.3, "upper_mark_eV": -4.3}, "In 5s": {"electrons_per_atom": 1.4, "centre_eV": -5.74, "lower_mark_eV": -8.3, "upper_mark_eV": -1.5}, "In 5p": {"electrons_per_atom": 2.7, "centre_eV": -3.12, "lower_mark_eV": -6.6, "upper_mark_eV": -0.6}}, "states_at_the_fermi_level_per_eV_per_atom": 0.28, "mean_states_per_eV_per_atom_in_ranges_from_the_fermi_level": {"−1.5 to 0 eV": 0.3, "−0.3 to 0 eV": 0.27, "0 to 0.3 eV": 0.28, "0 to 1.5 eV": 0.3}, "shares_at_the_fermi_level_percent": {"In 5p": 44, "In 5s": 9, "Ag 4d": 7, "the rest": 40}, "states_at_the_fermi_level_per_eV_per_atom_of_its_element": {"Ag 4d": 0.038, "In 5s": 0.087, "In 5p": 0.41}}, "ground_state": {"method": "r²SCAN", "program": "our DFT code", "energy_above_hull_meV_per_atom": 70, "magnetic_order": "none"}, "notes_on_the_results": {"notes": ["Within 1.5 eV of the Fermi level the density of states, per eV and atom and averaged over about 0.1 eV, is highest (0.37) at −1.45 eV. Within 1.5 eV of the Fermi level it is lowest (0.25) at −0.45 eV.", "The rest of the states lies in shells that aren't named, such as most elements' outer s, or in no orbital, as between the atoms. At the Fermi level it is so large that the named shells are a poor description. Most metals' empty p shells aren't projected on, so their neighbours' counts and shares take in part of that weight."]}, "run_times": {"this_property": ["Our DFT code, r²SCAN single point with density of states (10 atoms, 324 k-points, 2,048-point k-mesh for the density of states): 40 s on 16 vCPUs (AMD EPYC)."]}}